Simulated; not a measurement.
{"formula": "La3CuSiS7", "space_group": "P6_3", "property": "elastic stiffness", "method": {"name": "r²SCAN, from the stresses under strains of about 1% with the atoms relaxed, at 0 K", "program": "dft", "known_error": "In our tests of r²SCAN on semiconductors and insulators without moments, the bulk modulus was typically 6% from the measured one (167 crystals), and the shear modulus 4%, mostly too high (57)."}, "notes": ["The constants are the independent ones, in Voigt's notation, with x along a and y in the plane of a and b.", "The first three moduli are a polycrystal's, as Hill's means of Reuss's and Voigt's bounds, and they give the sound speeds and the Debye temperature. The hydrostatic bulk modulus is a single crystal's, in the limit of zero pressure. The minimum conductivity is Cahill's estimate of what vibrations alone would carry in the same solid fully disordered, at high temperature, and isn't the crystal's.", "An elastically stable crystal can still have unstable vibrations.", "The remaining notes are on the crystal's structure and ground state.", "r²SCAN puts Cu's and Ag's filled d levels too high, so such a compound's gap is typically 0.6 to 1.1 eV too narrow, and can close."], "values": {"bulk_modulus_GPa": 66.3, "shear_modulus_GPa": 35.0, "young_modulus_GPa": 89.2, "poisson_ratio": 0.28, "elastically_stable": true, "elastic_constants_GPa": {"C11": 116, "C12": 39.5, "C13": 45.9, "C33": 102, "C44": 34.9}, "density_g_per_cm3": 4.48, "hydrostatic_bulk_modulus_GPa": 66.3, "bulk_modulus_bounds_GPa": [66.3, 66.3], "shear_modulus_bounds_GPa": [34.8, 35.1], "universal_anisotropy_index": 0.05, "bulk_over_shear_modulus": 1.9, "young_moduli_along_x_y_z_GPa": [91.6, 91.6, 75.0], "linear_compressibilities_along_x_y_z_per_TPa": [4.82, 4.82, 5.46], "longitudinal_sound_speed_km_per_s": 5.02, "transverse_sound_speed_km_per_s": 2.79, "mean_sound_speed_km_per_s": 3.11, "debye_temperature_K": 327, "minimum_lattice_thermal_conductivity_W_per_m_K": 0.74}, "structure": {"cell": {"a": 10.358, "c": 5.851}, "sites": [["La", "6c", 0.1233, 0.3568, 0], ["Cu", "2a", 0, 0, 0.0223], ["Si", "2b", "1/3", "2/3", 0.4138], ["S", "2b", "1/3", "2/3", 0.7732], ["S", "6c", 0.0843, 0.2466, 0.5135], ["S", "6c", 0.1161, 0.5899, 0.2752]], "relaxed_in": "r²SCAN", "starting_structure": "a calculated one from the Materials Project"}, "ground_state": {"method": "r²SCAN", "program": "dft", "energy_above_hull_meV_per_atom": 0, "magnetic_order": "none"}, "run_times": {"this_property": ["r²SCAN relaxation in a fixed cell for the elastic constants, 5 runs (24 atoms, 45 k-points): from 17 s (3 steps) to 65 s (4 steps) on 16 vCPUs (AMD EPYC), summing to 3.4 min."]}}